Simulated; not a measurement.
{"formula": "Li2ZrF6", "space_group": "P-31m", "property": "relaxed structure and ground state", "method": {"name": "LAK", "program": "VASP 6.6.1", "in_general": "The crystal is relaxed with density functional theory in VASP, a plane-wave PAW code, using LAK, a meta-GGA functional, with spin. DFT starts from a learned potential's guess (PET-MAD or PET-OMat) where that lies near the starting structure, and from the starting structure too where the guess goes far. A few collinear magnetic orders are tried wherever a moment survives, and the relaxation keeps the starting symmetry unless such an order lowers it. All this is at 0 K, for perfectly ordered crystals, without zero-point energy, spin–orbit coupling, a Hubbard U or long-range dispersion forces. VASP gives the energies, forces and stresses, and our own optimiser moves the atoms and the cell, with the stress corrected for the finite cutoff."}, "structure": {"cell": {"a": 4.938, "c": 4.65}, "sites": [["Li", "2c", "1/3", "2/3", 0], ["Zr", "1b", 0, 0, 0.5], ["F", "6k", 0.3332, 0, 0.2416]], "relaxed_in": "LAK", "starting_structure": "a measured one from the Crystallography Open Database", "before_relaxation": {"space_group": "P-31m", "cell": {"a": 4.973, "c": 4.658}, "sites": [["Li", "2c", "1/3", "2/3", 0], ["Zr", "1b", 0, 0, 0.5], ["F", "6k", 0.3276, 0, 0.245]]}}, "values": {"volume_Å3_per_atom": 10.91, "density_g_per_cm3": 3.71, "formation_energy_eV_per_atom": -3.788, "band_gap_eV": 7.35, "least_direct_gap_eV": 7.43, "magnetic_order": "none"}, "measured": ["Measured at an unlisted temperature: a = 4.973 Å and c = 4.658 Å (Brunton, Acta Crystallographica B 29, 2294, 1973; COD 2106851). The relaxed volume is 1.6% smaller. In the measured cell, the relaxed fractional coordinates put every atom within 0.04 Å of its measured place."], "notes_on_the_results": {"notes": ["Relaxed Li₂ZrF₆: space group P-31m, 9 atoms in the primitive cell, 10.91 Å³ per atom, 3.71 g/cm³", "Neighbours: Li has 6 F at 1.99 Å [LiF₆ octahedron]. Zr has 6 F at 2.04 Å [ZrF₆ octahedron]. F has 2 Li at 1.99 Å and 1 Zr at 2.04 Å. The shortest Li–Li distance is 2.85 Å and Li–Zr 3.68 Å.", "Formation energy: −3.788 eV per atom, from bcc Li (space group Im-3m), hcp Zr (space group P6_3/mmc) and F₂ molecules.", "Magnetism: no moments survive from a start with parallel spins.", "Band gap (LAK): 7.35 eV, indirect, from Γ to M. The least direct gap is 7.43 eV, at a point near k = (0.44, 0, 0). Here k is in the reciprocal axes of the conventional cell."]}, "run_times": {"this_calculation": ["VASP, LAK single point, 2 runs (9 atoms): 2.1 min (252 k-points) and 2.4 min (4×4×4 k-mesh, spin-polarised, light settings) on 4 vCPUs (AMD EPYC).", "The learned potential PET-OMat, finite-difference Hessian to precondition DFT's relaxation (9 atoms): 9 s on 4 vCPUs (AMD EPYC).", "VASP, LAK relaxation (9 atoms, 4×4×4 k-mesh, 3 steps): 4.6 min on 4 vCPUs (AMD EPYC).", "VASP, LAK single point with band energies (9 atoms, 5×5×5 k-mesh, bands at 152 k-points): 5.2 min on 4 vCPUs (AMD EPYC).", "Together these used 58 vCPU-minutes."]}}